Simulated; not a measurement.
{"formula": "Y2B3C2", "space_group": "Cmmm", "property": "shifts of the vibrations at Γ with pressure", "method": {"name": "harmonic modes at Γ, from force constants by perturbation theory in r²SCAN, in cells with 2% less and more volume, with the shape and atoms relaxed", "program": "The DFT code, with our own scripts for the modes and their slopes", "known_error": "In our only test on a metal, Sb, the slope was nearly twice the measured one, while in 14 insulators without moments, half of 62 measured slopes, all under 10 cm⁻¹ per GPa, were met within 0.4."}, "notes": ["A Grüneisen parameter is −d ln ν/d ln V, and a slope is that times the frequency over the bulk modulus, both at zero pressure and 0 K.", "In our tests, two codes' Grüneisen parameters differed by up to 0.15 for lines above 170 cm⁻¹, and mostly by up to 0.4 for those from 90 to 150, and none under 90 was compared. For a line near 90 cm⁻¹ that pressure softens fast, they were −5.9 and −4.4.", "In our tests on 20 non-magnetic metals in r²SCAN, 1.5 times the k-points along each axis changed the highest line's Grüneisen parameter by 3% or less in 18, and by 10 and 14% in the other two.", "The k-points can move a metal's low modes far: in our tests a denser mesh raised one by half in one metal, and made a large imaginary one real in another."], "caution": "Some of these results are doubtful; see the notes after them.", "structure": {"cell": {"a": 3.395, "b": 13.7, "c": 3.643}, "sites": [["Y", "4i", 0, 0.1361, 0], ["B", "2c", 0.5, 0, 0.5], ["B", "4j", 0, 0.2829, 0.5], ["C", "4j", 0, 0.3953, 0.5]], "relaxed_in": "r²SCAN", "starting_structure": "a measured one from the Crystallography Open Database"}, "values": {"highest_mode_slope_cm-1_per_GPa": 7.5, "highest_mode_gruneisen_parameter": 0.72, "least_gruneisen_parameter_of_modes_from_50_cm-1": 0.3, "modes": [{"frequency_cm-1": 119, "symmetry": "B1g", "allowed_in": "Raman", "gruneisen_parameter": 2.1, "slope_cm-1_per_GPa": 1.7, "kinetic_energy_and_motion": "Y 91%"}, {"frequency_cm-1": 123, "symmetry": "B3g", "allowed_in": "Raman", "gruneisen_parameter": 1.0, "slope_cm-1_per_GPa": 0.8, "kinetic_energy_and_motion": "Y 90%"}, {"frequency_cm-1": 194, "symmetry": "Ag", "allowed_in": "Raman", "gruneisen_parameter": 0.71, "slope_cm-1_per_GPa": 0.9, "kinetic_energy_and_motion": "Y 100%"}, {"frequency_cm-1": 293, "symmetry": "B2u", "allowed_in": "infrared", "gruneisen_parameter": 0.97, "slope_cm-1_per_GPa": 1.9, "kinetic_energy_and_motion": "B 43%, C 33%, Y 24%; shifts B₃C₂ groups"}, {"frequency_cm-1": 308, "symmetry": "B3u", "allowed_in": "infrared", "gruneisen_parameter": 1.54, "slope_cm-1_per_GPa": 3.1, "kinetic_energy_and_motion": "B 59%, C 21%, Y 20%; shifts B₃C₂ groups"}, {"frequency_cm-1": 309, "symmetry": "B1u", "allowed_in": "infrared", "gruneisen_parameter": 0.92, "slope_cm-1_per_GPa": 1.9, "kinetic_energy_and_motion": "B 81%, Y 15%"}, {"frequency_cm-1": 356, "symmetry": "B1g", "allowed_in": "Raman", "gruneisen_parameter": 2.69, "slope_cm-1_per_GPa": 6.3, "kinetic_energy_and_motion": "C 74%, B 17%; turns B₃C₂ groups"}, {"frequency_cm-1": 412, "symmetry": "B1u", "allowed_in": "infrared", "gruneisen_parameter": 0.82, "slope_cm-1_per_GPa": 2.2, "kinetic_energy_and_motion": "B 60%, C 32%; bends B₃C₂ groups"}, {"frequency_cm-1": 419, "symmetry": "B3u", "allowed_in": "infrared", "gruneisen_parameter": 0.42, "slope_cm-1_per_GPa": 1.2, "kinetic_energy_and_motion": "B 90%; bends B₃C₂ groups"}, {"frequency_cm-1": 421, "symmetry": "B3u", "allowed_in": "infrared", "gruneisen_parameter": 0.3, "slope_cm-1_per_GPa": 0.8, "kinetic_energy_and_motion": "C 61%, B 37%; bends B₃C₂ groups"}, {"frequency_cm-1": 434, "symmetry": "B3g", "allowed_in": "Raman", "gruneisen_parameter": 1.57, "slope_cm-1_per_GPa": 4.5, "kinetic_energy_and_motion": "C 92%; bends B₃C₂ groups"}, {"frequency_cm-1": 434, "symmetry": "B1u", "allowed_in": "infrared", "gruneisen_parameter": 1.1, "slope_cm-1_per_GPa": 3.1, "kinetic_energy_and_motion": "C 54%, B 45%; bends B₃C₂ groups"}, {"frequency_cm-1": 466, "symmetry": "B3g", "allowed_in": "Raman", "gruneisen_parameter": 1.44, "slope_cm-1_per_GPa": 4.4, "kinetic_energy_and_motion": "B 96%; turns B₃C₂ groups"}, {"frequency_cm-1": 515, "symmetry": "B1g", "allowed_in": "Raman", "gruneisen_parameter": 2.74, "slope_cm-1_per_GPa": 9.3, "kinetic_energy_and_motion": "B 81%, C 19%; bends B₃C₂ groups"}, {"frequency_cm-1": 786, "symmetry": "Ag", "allowed_in": "Raman", "gruneisen_parameter": 0.95, "slope_cm-1_per_GPa": 4.9, "kinetic_energy_and_motion": "B 85%, C 15%; stretches B–C"}, {"frequency_cm-1": 912, "symmetry": "B2u", "allowed_in": "infrared", "gruneisen_parameter": 0.69, "slope_cm-1_per_GPa": 4.1, "kinetic_energy_and_motion": "B 85%, C 15%; stretches B–C"}, {"frequency_cm-1": 1206, "symmetry": "Ag", "allowed_in": "Raman", "gruneisen_parameter": 0.57, "slope_cm-1_per_GPa": 4.5, "kinetic_energy_and_motion": "C 85%, B 15%; stretches B–C"}, {"frequency_cm-1": 1585, "symmetry": "B2u", "allowed_in": "infrared", "gruneisen_parameter": 0.72, "slope_cm-1_per_GPa": 7.5, "kinetic_energy_and_motion": "B 59%, C 41%; stretches B–C antisymmetrically"}], "bulk_modulus_GPa": 152, "percent_change_of_axes_for_1_percent_of_volume": {"a": 0.39, "b": 0.24, "c": 0.37}}, "ground_state": {"method": "r²SCAN", "program": "dft", "energy_above_hull_meV_per_atom": 3, "magnetic_order": "none"}, "notes_on_the_results": {"notes": ["If it's really a metal, free electrons largely hide the infrared lines.", "A separate calculation of its harmonic spectrum, by frozen waves, found no imaginary mode at its own wavevectors."]}, "run_times": {"this_property": ["r²SCAN relaxation in a fixed cell, 6 runs (7 atoms, 1,050 k-points): from 7 s (4 steps) to 18 s (2 steps) on 16 vCPUs (Intel Xeon), summing to 70 s.", "r²SCAN DFPT Γ-point phonons with their ground state, 3 runs (7 atoms, 1,050 k-points): 4.4 to 6.1 min each on 16 vCPUs (Intel Xeon), summing to 15 min.", "Together these used 4.4 vCPU-hours."]}}